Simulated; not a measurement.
{"formula": "ZrW2O8", "space_group": "P2_13", "property": "electric field gradients and quadrupole couplings", "method": {"name": "r²SCAN", "program": "dft", "known_error": "In our tests on 74 crystals, 83 quadrupole couplings of various elements lay typically 10% from the measured ones, and within 25% four times in five, though small ones can be far off."}, "notes": ["The gradients are for atoms at rest. Vzz is the tensor's principal value of largest size. A coupling is the size of eQVzz/h, for the isotope's tabulated quadrupole moment Q (Stone, IAEA, INDC(NDS)-0833, 2021). A site's number counts its element's sites in the structure's order.", "Spin–orbit coupling is left out, which can move the gradients at and beside W. In our tests it moved some heavy elements' by next to nothing, and Bi's in Bi₂Se₃ by over half.", "We haven't compared a gradient at W1 and W2 with measurement, so the known error doesn't cover it.", "The remaining notes are on the crystal's structure and ground state.", "In a wide-gap oxide of Ti, V, Nb, Ta, Mo or W, the gap in r²SCAN is typically 0 to 15% below the measured edge of absorption, by our tests."], "caution": "Some of these results are doubtful; see the notes after them.", "structure": {"cell": {"a": 9.209}, "sites": [["Zr", "4a", 0.2516, 0.2516, 0.2516], ["W", "4a", 0.5913, 0.5913, 0.5913], ["W", "4a", 0.8497, 0.8497, 0.8497], ["O", "4a", 0.484, 0.484, 0.484], ["O", "4a", 0.7409, 0.7409, 0.7409], ["O", "12b", 0.036, 0.8064, 0.8166], ["O", "12b", 0.0441, 0.3035, 0.188]], "relaxed_in": "r²SCAN", "starting_structure": "a measured one from the Crystallography Open Database"}, "values": {"sites": {"Zr": {"Vzz_1e21_V_per_m2": 2.8, "asymmetry": 0.0, "isotope": "91Zr", "quadrupole_coupling_size_MHz": 11.9, "highest_NQR_line_MHz": 3.58}, "W1": {"Vzz_1e21_V_per_m2": 10.9, "asymmetry": 0.0}, "W2": {"Vzz_1e21_V_per_m2": 1.66, "asymmetry": 0.0}, "O1": {"Vzz_1e21_V_per_m2": -2.53, "asymmetry": 0.0, "Vzz_axis": "along ⟨111⟩ (towards a neighbouring W)", "isotope": "17O", "quadrupole_coupling_size_MHz": 1.56, "highest_NQR_line_MHz": 0.469}, "O2": {"Vzz_1e21_V_per_m2": 2.21, "asymmetry": 0.0, "Vzz_axis": "along ⟨111⟩ (towards a neighbouring W)", "isotope": "17O", "quadrupole_coupling_size_MHz": 1.37, "highest_NQR_line_MHz": 0.41}, "O3": {"Vzz_1e21_V_per_m2": 3.18, "asymmetry": 0.22, "Vzz_axis": "towards a neighbouring W", "isotope": "17O", "quadrupole_coupling_size_MHz": 1.97, "highest_NQR_line_MHz": 0.586}, "O4": {"Vzz_1e21_V_per_m2": 3.59, "asymmetry": 0.9, "Vzz_axis": "towards a neighbouring W", "isotope": "17O", "quadrupole_coupling_size_MHz": 2.22, "highest_NQR_line_MHz": 0.597}}}, "ground_state": {"method": "r²SCAN", "program": "dft", "energy_above_hull_meV_per_atom": 47, "magnetic_order": "none"}, "notes_on_the_results": {"notes": ["By Löwdin's projections, O1's p orbital along the axis of Vzz holds 1.58 electrons, and the two across it 1.57 each on average; O3's p orbital along the axis of Vzz holds 1.56 electrons, and the two across it 1.67 each on average; O4's p orbital along the axis of Vzz holds 1.55 electrons, and the two across it 1.68 each on average. These counts move charge from anions to cations, so they compare only between sites with like neighbours, and to about 0.03 electron. So small an imbalance says little about the gradient.", "Where the asymmetry is near 1, Vzz's sign and axis say little.", "The remaining notes are on the crystal's structure and ground state.", "Another structure of this formula, one built by analogy with a form of ZrMo₂O₈, in space group C2/m, lies 5 meV per atom below the crystal."]}, "run_times": {"this_property": ["r²SCAN single point with electric field gradients (44 atoms, 54 k-points): 14 s on 16 vCPUs (AMD EPYC).", "r²SCAN single point (44 atoms, 54 k-points): 16 s on 16 vCPUs (AMD EPYC).", "Together these used 8.0 vCPU-minutes."]}}